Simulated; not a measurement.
{"title": "NH₃(g) + CH₃* → NH₂* + CH₄(g), at a surface Sc atom next to Ga on otherwise H-covered GaN(0001)", "sort": "exchange with a surface group", "process": "epitaxy on GaN from the vapour, or its doping, pretreatment or contamination", "equation": "NH₃(g) + CH₃* → NH₂* + CH₄(g)", "surface": "H-covered GaN(0001): the face that ends in Ga. Three top atoms in four bear H, except at the reacting site. The site is two neighbouring top atoms (Sc and Ga), of which the first bears CH₃ and the second H. The step takes place at the first of those two atoms. In the equation, * marks a group on the surface.", "molecules": ["ammonia"], "series": [{"series": "exchange with a surface group, as the site's atoms change (reaction: NH₃(g) + CH₃* → NH₂* + CH₄(g); crystal: GaN; face: (0001); cover of the other sites: H; other atom's group: H)", "what_changes": "the site's atoms", "here": "at a surface Sc atom next to Ga, with one top atom in four uncovered"}], "method": {"slab": "The slab has 8 atomic layers, and was built at the bulk's r²SCAN+rVV10 lattice constants. Its lowest two layers are held, as is the underside's ending of H on three dangling bonds in four and BF₃ on the fourth. The top's reconstruction and cover were chosen, and weren't tested against others. For this record DFT relaxed all but the 45 held atoms of the slab's 129 (Ga₄₇ScB₃CH₂₀N₄₈F₉), in a periodic cell of 11.01 by 11.01 Å at 120° (1.05 nm²) that is 27.5 Å high.", "dft": "Plane-wave PAW DFT in our DFT code, with a cutoff of 570 eV (around which the plane waves fade out), a 2×2 mesh of k-points shifted from Γ by 0.5 and 0.5 of a step, Gaussian smearing of 0.02 eV and a dipole correction. Each gas is one molecule in a box, at the same cutoff. Structures were converged on r²SCAN+rVV10's own forces, to 0.03 eV/Å unless a doubt says otherwise, by our optimiser, in which a learned potential only chooses the next point. Each energy is then a single point with a search for lower electronic states, magnetic ones included. The values in HSE06-D3(BJ), rev-vdW-DF2, RPBE and ωB97M-V are such single points on r²SCAN+rVV10's structures, and not those methods' own minima or saddles. RPBE has no dispersion term, so can put a state that dispersion binds, as it does a large adsorbed molecule, far too high.", "search": "Paths were searched with the potential PET-MAD (PET-MAD-S 1.6, learned from r²SCAN without spin), with D3(BJ) added. From 1 choice of reacting atoms it relaxed 102 poses with the bonds half made, tried to climb from 8 of them to saddles, and drove the bonds from 10 other starts, and found 18 paths, repeats included. 2 of the lowest paths were then tried in DFT. The record gives one that runs downhill from the gas if there is one, and otherwise the lowest, preferring those without side reactions. Each saddle has a negative curvature in DFT, and was followed down on both sides. A lower path, or another reaction altogether, may exist. Any barrier between the gas and the path's start wasn't searched for in DFT.", "zero_point_terms": "They are harmonic, from the vibrations of 12 atoms at and around the reacting bonds, with all the others held. Each is for r²SCAN+rVV10's own states, and needn't suit a method whose value is between others.", "warnings": "The optimiser's points go through the program's interface for dynamics, which can warn of a trajectory's energy whenever the search jumps to an unrelated structure. A real change of electronic state at a given structure shows against its single point, and is then listed as a doubt."}, "known_errors": ["This sort of step hasn't been checked against measurements. Where 17 of our saddles' energies from the gas were set against experiments, mostly for small molecules on silicon and metals, r²SCAN+rVV10 was off by 0.38 eV on average (70% of their mean size), and too low in 16. On the same structures the error was 0.30 eV (55%) in rev-vdW-DF2, 0.28 eV (51%) in RPBE.", "In 94 random steps of this kind, a second search with two to four times the tries found a path more than 0.1 eV lower, or one with no barrier, in 6, where barriers averaged 1.0 eV. Six slower ones hadn't ended, and neither search can find a mechanism that wasn't among its routes.", "On our structures, mostly of non-metals, VASP's single points repeated 133 of r²SCAN+rVV10's barriers to 0.008 eV on average (1% of their mean size), and 159 reaction energies to 0.012 eV (1%). A finer k-mesh moved such values by under 0.01 eV on average (under 1%), and by 0.17 eV at most.", "Energies are electronic ones, extrapolated to no smearing, with no zero-point, thermal or entropy terms and no spin–orbit coupling. They hold for this slab and coverage, and the slab's size wasn't varied for this case."], "reacting_bonds": {"site_and_mechanism": "the molecule's H atom bonds to the surface group's C atom, and the rest of the molecule stays on the surface", "bonds_to_form": ["H131–C126"], "bonds_to_break": ["N130–H131", "Sc6–C126"], "pairs_that_the_search_drew_together": ["N130–Sc6"]}, "outcome": "One saddle was found on the path.", "values": [{"quantity": "barrier", "definition": "The energy of the saddle less that of the path's start.", "eV": {"r²SCAN+rVV10": 0.38, "HSE06-D3(BJ)": 0.48, "rev-vdW-DF2": 0.35, "RPBE": 0.4, "ωB97M-V": 0.62}, "agreement": "The slab's 4 methods with dispersion span 0.27 eV, or 71% of r²SCAN+rVV10's value.", "zero_point_term_to_add_eV": {"r²SCAN+rVV10": -0.12}}, {"quantity": "saddle's energy from the gas", "definition": "The energy of the saddle less that of the reactants apart. It's negative where the saddle lies below the gas's level.", "eV": {"r²SCAN+rVV10": -1.66, "HSE06-D3(BJ)": -1.56, "rev-vdW-DF2": -1.47, "RPBE": -0.83, "ωB97M-V": -1.43}, "agreement": "The slab's 4 methods with dispersion agree on the sign, and span 0.23 eV, or 14% of r²SCAN+rVV10's value. RPBE, without dispersion, has the same sign as r²SCAN+rVV10.", "zero_point_term_to_add_eV": {"r²SCAN+rVV10": 0.02}}, {"quantity": "reverse barrier", "definition": "The energy of the saddle less that of the path's end.", "eV": {"r²SCAN+rVV10": 0.96, "HSE06-D3(BJ)": 0.95, "rev-vdW-DF2": 0.95, "RPBE": 1.04, "ωB97M-V": 1.14}, "agreement": "The slab's 4 methods with dispersion span 0.19 eV, or 20% of r²SCAN+rVV10's value.", "zero_point_term_to_add_eV": {"r²SCAN+rVV10": -0.13}}, {"quantity": "adsorption energy", "definition": "The energy of the path's start less that of the reactants apart. It's negative where the gas binds, before it reacts. Only places near the reacting sites were searched.", "eV": {"r²SCAN+rVV10": -2.05, "HSE06-D3(BJ)": -2.03, "rev-vdW-DF2": -1.82, "RPBE": -1.23, "ωB97M-V": -2.05}, "agreement": "The slab's 4 methods with dispersion agree on the sign, and span 0.23 eV, or 11% of r²SCAN+rVV10's value. RPBE, without dispersion, has the same sign as r²SCAN+rVV10.", "zero_point_term_to_add_eV": {"r²SCAN+rVV10": 0.14}}, {"quantity": "reaction energy", "definition": "The energy of the products apart less that of the reactants apart. It's negative where the step releases energy. The surface after was relaxed from this path's end, and may not be in its lowest form.", "eV": {"r²SCAN+rVV10": -2.3, "HSE06-D3(BJ)": -2.17, "rev-vdW-DF2": -2.18, "RPBE": -2.03, "ωB97M-V": -2.22}, "agreement": "The slab's 4 methods with dispersion agree on the sign, and span 0.13 eV, or 6% of r²SCAN+rVV10's value. RPBE, without dispersion, has the same sign as r²SCAN+rVV10.", "zero_point_term_to_add_eV": {"r²SCAN+rVV10": 0.1}}, {"quantity": "reaction energy before anything leaves", "definition": "The energy of the path's end less that of the reactants apart.", "eV": {"r²SCAN+rVV10": -2.62, "HSE06-D3(BJ)": -2.51, "rev-vdW-DF2": -2.41, "RPBE": -1.87, "ωB97M-V": -2.57}, "agreement": "The slab's 4 methods with dispersion agree on the sign, and span 0.21 eV, or 8% of r²SCAN+rVV10's value. RPBE, without dispersion, has the same sign as r²SCAN+rVV10.", "zero_point_term_to_add_eV": {"r²SCAN+rVV10": 0.15}}, {"quantity": "desorption energy of what leaves", "definition": "The energy of the products apart less that of the path's end. It includes the surface's relaxation afterwards, and no barrier to it was searched for.", "eV": {"r²SCAN+rVV10": 0.32, "HSE06-D3(BJ)": 0.34, "rev-vdW-DF2": 0.24, "RPBE": -0.17, "ωB97M-V": 0.35}, "agreement": "The slab's 4 methods with dispersion agree on the sign, and span 0.11 eV, or 34% of r²SCAN+rVV10's value. RPBE, without dispersion, has the opposite sign to r²SCAN+rVV10.", "zero_point_term_to_add_eV": {"r²SCAN+rVV10": -0.05}}], "rate_constants": {"about": "log₁₀ of rates in s⁻¹ over one saddle at one site, by harmonic transition-state theory. Each takes its method's energies, and r²SCAN+rVV10's quantum vibrations of the atoms that the zero-point terms cover, with those under 50 cm⁻¹ raised to that. The spread is that of the methods with dispersion. It isn't the whole error, since tunnelling, other paths, anharmonic motion and the other atoms' entropy are left out. None is given where a barrier is too low for the theory, or from a molecule that the method binds by under 3kT. They haven't been checked against measurements, and aren't rates of growth or etching.", "tables": [{"of": "From the path's start over the saddle. The molecule can desorb instead, so this doesn't rank gases by how readily they react.", "rates": [{"celsius": 700, "log10_per_second": {"r²SCAN+rVV10": 10.9, "HSE06-D3(BJ)": 10.4, "rev-vdW-DF2": 11.1, "RPBE": 10.8, "ωB97M-V": 9.7}, "spread_in_decades": 1.4}, {"celsius": 900, "log10_per_second": {"r²SCAN+rVV10": 11.2, "HSE06-D3(BJ)": 10.8, "rev-vdW-DF2": 11.3, "RPBE": 11.1, "ωB97M-V": 10.1}, "spread_in_decades": 1.2}, {"celsius": 1100, "log10_per_second": {"r²SCAN+rVV10": 11.3, "HSE06-D3(BJ)": 11.0, "rev-vdW-DF2": 11.5, "RPBE": 11.3, "ωB97M-V": 10.5}, "spread_in_decades": 1.0}]}, {"of": "Backwards from the path's end over the saddle. The molecule can desorb instead, so this doesn't rank gases by how readily they react.", "rates": [{"celsius": 700, "log10_per_second": {"r²SCAN+rVV10": 7.8, "HSE06-D3(BJ)": 7.9, "rev-vdW-DF2": null, "RPBE": null, "ωB97M-V": 6.9}}]}]}, "states": {"about": "All of these are r²SCAN+rVV10's, unless a key names another method. An atom's number is its place in the cell, and a bonded neighbour is any atom within about 1.3 times the sum of the covalent radii, which at a saddle can be a mere contact. Energies count from the surface before the step, with any arriving gas far away. An imaginary wavenumber is from DFT's curvature along a direction that the optimiser's model gave, so its size is a lower limit. Stiff vibrations are the harmonic ones above 1300 cm⁻¹, of the atoms around the reacting bonds alone. A slab's gap and edges are those of the whole thin slab at its k-points, surface states and underside included, so they aren't the material's own. Those points omit Γ, so they can overstate even the slab's gap, and serve only to compare states. Where a molecule has no bound empty level, its LUMO is a state of its box. The dipole is the whole cell's, and is positive where its positive end is on top.", "in_order": [{"state": "the surface before the step", "is": "a minimum", "lengths_Å": {"Sc6–C126": 2.19}, "stiff_vibrations_per_cm": [1411, 1415, 2976, 3047, 3064], "bonded_neighbours_Å": {"Sc6": "N17 2.09, N20 2.10, N16 2.11, C126 2.19", "C126": "H129 1.10, H128 1.10, H127 1.10, Sc6 2.19"}, "bader_charges_e": {"Sc6": 1.9, "C126": -0.56}, "gap_eV": {"r²SCAN+rVV10": 2.26, "HSE06-D3(BJ)": 3.22}, "band_edges_from_the_vacuum_eV": {"r²SCAN+rVV10": {"highest_filled": -6.28, "lowest_empty": -4.02}, "HSE06-D3(BJ)": {"highest_filled": -6.88, "lowest_empty": -3.66}}, "dipole_e_Å": 0.57}, {"state": "the arriving gas", "is": "a molecule of NH₃", "lengths_Å": {"N130–H131": 1.01}, "stiff_vibrations_per_cm": [1670, 1670, 3475, 3593, 3595], "bonded_neighbours_Å": {"N130": "H133 1.01, H131 1.01, H132 1.01", "H131": "N130 1.01"}, "bader_charges_e": {"N130": -1.05, "H131": 0.35}, "homo_lumo_gap_eV": {"r²SCAN+rVV10": 6.24, "HSE06-D3(BJ)": 6.76}}, {"state": "the path's start", "is": "a minimum", "energy_eV": -2.05, "lengths_Å": {"H131–C126": 2.29, "N130–H131": 1.02, "Sc6–C126": 2.23, "N130–Sc6": 3.67}, "bonded_neighbours_Å": {"Sc6": "N17 2.08, N16 2.08, N20 2.10, C126 2.23", "C126": "H128 1.10, H129 1.10, H127 1.10, Sc6 2.23", "N130": "H132 1.02, H133 1.02, H131 1.02, Ga1 2.04", "H131": "N130 1.02"}, "bader_charges_e": {"Sc6": 1.91, "C126": -0.56, "N130": -1.19, "H131": 0.45, "sum over the atoms from the gas": 0.13}, "gap_eV": {"r²SCAN+rVV10": 2.83, "HSE06-D3(BJ)": 3.81}, "dipole_e_Å": 1.02, "other_bonds_since_the_reactants": "Ga1–N130 formed"}, {"state": "the saddle", "is": "a saddle", "energy_eV": -1.66, "lengths_Å": {"H131–C126": 1.45, "N130–H131": 1.31, "Sc6–C126": 2.28, "N130–Sc6": 3.27}, "angles_deg": {"N130–H131–C126": 173, "Sc6–C126–H131": 77}, "imaginary_wavenumber_per_cm": 1201, "bonded_neighbours_Å": {"Sc6": "N16 2.05, N17 2.06, N20 2.10, C126 2.28", "C126": "H129 1.09, H128 1.10, H127 1.11, Sc6 2.28", "N130": "H133 1.02, H132 1.02, H131 1.31, Ga1 1.95", "H131": "N130 1.31"}, "bader_charges_e": {"Sc6": 1.93, "C126": -0.51, "N130": -1.25, "H131": 0.4}, "gap_eV": {"r²SCAN+rVV10": 3.31, "HSE06-D3(BJ)": 4.22}, "dipole_e_Å": 1.1, "other_bonds_since_the_reactants": "Ga1–N130 formed"}, {"state": "the path's end", "is": "a minimum", "energy_eV": -2.62, "lengths_Å": {"H131–C126": 1.09, "N130–H131": 2.86, "Sc6–C126": 2.83, "N130–Sc6": 2.39}, "bonded_neighbours_Å": {"Sc6": "N16 2.03, N17 2.06, N20 2.17, N130 2.39", "C126": "H129 1.09, H128 1.09, H131 1.09, H127 1.10", "N130": "H133 1.02, H132 1.02, Ga1 1.95, Sc6 2.39", "H131": "C126 1.09"}, "bader_charges_e": {"Sc6": 1.95, "C126": -0.05, "N130": -1.35, "H131": -0.01}, "gap_eV": {"r²SCAN+rVV10": 3.3, "HSE06-D3(BJ)": 4.2}, "dipole_e_Å": 1.26, "other_bonds_since_the_reactants": "Ga1–N130 formed"}, {"state": "the surface after the step", "is": "a minimum", "lengths_Å": {"N130–Sc6": 2.36}, "stiff_vibrations_per_cm": [1549, 3462, 3543], "bonded_neighbours_Å": {"Sc6": "N16 2.02, N17 2.05, N20 2.16, N130 2.36", "N130": "H133 1.02, H132 1.02, Ga1 1.97, Sc6 2.36"}, "bader_charges_e": {"Sc6": 1.95, "N130": -1.36}, "gap_eV": {"r²SCAN+rVV10": 3.31, "HSE06-D3(BJ)": 4.2}, "band_edges_from_the_vacuum_eV": {"r²SCAN+rVV10": {"highest_filled": -6.45, "lowest_empty": -3.14}, "HSE06-D3(BJ)": {"highest_filled": -6.96, "lowest_empty": -2.76}}, "dipole_e_Å": 1.07, "other_bonds_since_the_reactants": "Ga1–N130 formed"}, {"state": "the leaving gas", "is": "a molecule of CH₄", "lengths_Å": {"H131–C126": 1.09}, "bonded_neighbours_Å": {"C126": "H128 1.09, H131 1.09, H127 1.09, H129 1.09", "H131": "C126 1.09"}, "bader_charges_e": {"C126": 0.02, "H131": 0.0}, "homo_lumo_gap_eV": {"r²SCAN+rVV10": 9.74, "HSE06-D3(BJ)": 10.18}}]}, "structures": {"about": "Positions in Å of the reacting groups and the atoms that hold them, with the vacuum along +z. The slab is periodic in its plane, so two bonded atoms may be printed a cell apart. The minima and saddles are r²SCAN+rVV10's.", "the path's start": "Ga1 3.67 -0.04 16.30; Sc6 3.66 3.17 16.62; N16 4.63 1.53 15.77; N17 1.76 3.17 15.77; N20 4.64 4.82 15.77; C126 3.64 3.17 18.85; H127 3.64 4.25 19.08; H128 2.74 2.78 19.35; H129 4.53 2.78 19.36; N130 3.65 -0.07 18.34; H131 3.67 0.89 18.71; H132 4.46 -0.58 18.69; H133 2.81 -0.53 18.68", "the saddle": "Ga1 3.66 -0.03 16.36; Sc6 3.66 3.11 16.65; N16 4.62 1.55 15.74; N17 1.79 3.17 15.78; N20 4.61 4.79 15.80; C126 3.63 2.97 18.92; H127 4.51 3.64 18.81; H128 2.72 3.58 18.84; H129 3.67 2.66 19.97; N130 3.63 0.29 18.29; H131 3.63 1.58 18.51; H132 4.44 -0.10 18.75; H133 2.81 -0.13 18.73", "the path's end": "Ga1 3.65 0.05 16.37; Sc6 3.65 2.98 16.72; N16 4.65 1.57 15.65; N17 1.82 3.15 15.80; N20 4.59 4.73 15.84; C126 3.64 4.18 19.28; H127 4.58 3.89 18.80; H128 3.47 5.25 19.14; H129 3.77 3.98 20.35; N130 3.55 1.01 18.06; H131 2.77 3.61 18.96; H132 4.38 0.89 18.63; H133 2.75 0.77 18.65"}, "run_times": ["relaxations with the learned potential PET-MAD and D3(BJ) (129 atoms): 72 s on 8 vCPUs (AMD EPYC).", "search for the step's paths with the learned potential PET-MAD and D3(BJ) (133 atoms): 845 s on 16 vCPUs (AMD EPYC).", "r²SCAN+rVV10 relaxation in our DFT code, with the learned potential PET-MAD choosing the steps, 4 runs (128 to 133 atoms): 66 to 141 s each on 16 vCPUs (AMD EPYC).", "r²SCAN+rVV10 single point in our DFT code, with a search for lower electronic states, 7 runs (128 to 133 atoms): 162 to 205 s each on 16 vCPUs (AMD EPYC).", "r²SCAN+rVV10 relaxation of a molecule in our DFT code, with the learned potential PET-MAD choosing the steps, 2 runs (4 to 5 atoms): 22 to 30 s each on 8 vCPUs (AMD EPYC).", "r²SCAN+rVV10 single point of a molecule in our DFT code, with a search for lower electronic states, 2 runs (4 to 5 atoms): 16 to 32 s each on 8 vCPUs (AMD EPYC).", "r²SCAN+rVV10 search for saddles and their ends in our DFT code, with the learned potential PET-MAD choosing the steps (133 atoms): 869 s on 16 vCPUs (AMD EPYC).", "rev-vdW-DF2 single point of a molecule in our DFT code, with a search for lower electronic states, 2 runs (4 to 5 atoms): 11 to 21 s each on 8 vCPUs (AMD EPYC).", "RPBE single point of a molecule in our DFT code, with a search for lower electronic states, 2 runs (4 to 5 atoms): 7 to 14 s each on 8 vCPUs (AMD EPYC).", "HSE06-D3(BJ) single point of a molecule in our DFT code, with a search for lower electronic states, 2 runs (4 to 5 atoms): 12 to 25 s each on 8 vCPUs (AMD EPYC).", "ωB97M-V single point of a molecule in our DFT code, with a search for lower electronic states, 2 runs (4 to 5 atoms): 30 to 62 s each on 8 vCPUs (AMD EPYC).", "rev-vdW-DF2 single point in our DFT code, with a search for lower electronic states (129 atoms): 95 s on 16 vCPUs (AMD EPYC).", "RPBE single point in our DFT code, with a search for lower electronic states (129 atoms): 83 s on 16 vCPUs (AMD EPYC).", "HSE06-D3(BJ) single point in our DFT code, with a search for lower electronic states (129 atoms): 33 s on one H200.", "ωB97M-V single point in our DFT code, with a search for lower electronic states (129 atoms): 69 s on one H200.", "rev-vdW-DF2 single points on 4 structures in our DFT code, with a search for lower electronic states (133 atoms): 354 s on 16 vCPUs (AMD EPYC).", "RPBE single points on 4 structures in our DFT code, with a search for lower electronic states (133 atoms): 314 s on 16 vCPUs (AMD EPYC).", "HSE06-D3(BJ) single points on 4 structures in our DFT code, with a search for lower electronic states (133 atoms): 102 s on one H200.", "ωB97M-V single points on 4 structures in our DFT code, with a search for lower electronic states (133 atoms): 246 s on one H200.", "r²SCAN+rVV10 force constants by finite differences in our DFT code, 5 runs (128 to 133 atoms): 569 to 1,200 s each on 16 vCPUs (AMD EPYC).", "r²SCAN+rVV10 force constants by finite differences in our DFT code, 2 runs (4 to 5 atoms): 49 to 105 s each on 8 vCPUs (AMD EPYC)."]}